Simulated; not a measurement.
{"formula": "Ba5Ta2O9(O2)", "space_group": "C2/c", "property": "spin–orbit splittings at the band edges", "method": {"name": "r²SCAN with spin–orbit coupling", "program": "dft", "known_error": "In our tests on 11 semiconductors with no atom heavier than tellurium, r²SCAN's split-off energies were typically 5% under the measured ones (in Carrier and Wei, arXiv:cond-mat/0403409), while its gaps are usually too narrow, and its spin splittings have had only one test against measurement (Sakano et al., arXiv:1205.3005)."}, "notes": ["The bands, and so the gap, were made self-consistent with spin–orbit coupling, with no atom moved.", "The crystal has an inversion, which with time reversal keeps every level twofold, so no band's spins are split.", "Coordinates of k are in the reciprocal axes of the conventional cell.", "The remaining notes are on the crystal's structure and ground state.", "In a wide-gap oxide of Ti, V, Nb, Ta, Mo or W, the gap in r²SCAN is typically 0 to 15% below the measured edge of absorption, by our tests."], "structure": {"cell": {"a": 6.081, "b": 10.473, "c": 18.379, "beta": 91.6}, "sites": [["Ba", "4e", 0, 0.1628, 0.25], ["Ba", "8f", 0.0013, 0.4992, 0.3615], ["Ba", "8f", 0.0102, 0.1641, 0.4771], ["Ta", "8f", 0.0086, 0.1674, 0.6702], ["O", "4e", 0, 0.6859, 0.25], ["O", "8f", 0.0271, 0.0067, 0.6234], ["O", "8f", 0.1055, 0.4635, 0.5008], ["O", "8f", 0.2069, 0.2438, 0.8925], ["O", "8f", 0.2187, 0.0972, 0.757], ["O", "8f", 0.2403, 0.256, 0.3722]], "relaxed_in": "r²SCAN", "starting_structure": "a guess, made by putting other elements into another crystal's structure, and relaxing or resizing it with learned potentials"}, "values": {"r²SCAN_gap_without_the_coupling_eV": 3.54, "r²SCAN_gap_with_the_coupling_eV": 3.52, "valence_top_at": "Γ", "conduction_bottom_at": "near k = (0.19, 0, −0.08)", "valence_spin_splitting_meV": 0, "valence_spin_splitting_coefficient_α_eV_Å": 0, "conduction_spin_splitting_meV": 0, "conduction_spin_splitting_coefficient_α_eV_Å": 0}, "ground_state": {"method": "r²SCAN", "program": "dft", "energy_above_hull_meV_per_atom": 0, "magnetic_order": "none"}, "notes_on_the_results": {"notes": ["Without the coupling, neither edge is a threefold level that lies clear of the other bands, so no split-off energy is given."]}, "run_times": {"this_property": ["r²SCAN+SOC single point with band energies (36 atoms, 24 k-points, with a search for the band edges over many further k-points): 41 s on 16 vCPUs (AMD EPYC)."]}}